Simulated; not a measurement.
{"fragment": "Mo(CH3C(O)CHC(CH2)O)", "formula": "MoC5H6O2", "face": "Mo(321)", "about": "Part of a network of reactions for the thermal atomic layer deposition of Mo on itself. The slab was cut from the crystal at rev-vdW-DF2's lattice (a = 3.149 Å), and is 8.2 Å thick, with its lowest 45% of atoms held. It has narrow (110) terraces, between close-packed steps. In rev-vdW-DF2's tests of this slab with Cl, CO and an adatom, a finer k-mesh than the energies' moved an energy of adsorption by up to 0.02 eV (0.9%), a wider cell (where the site was the same) by 0.010 eV (0.5%), and more held layers by 0.007 eV (0.4%), where the percentages are of those energies' mean size.", "method": "Plane-wave PAW DFT. rev-vdW-DF2 made the structures and vibrations, from starts that learned potentials proposed, and r²SCAN+rVV10, optB88-vdW and RPBE are single points on those structures. optB88-vdW is close kin to rev-vdW-DF2, so their agreement shows little, and RPBE has no dispersion, so it binds large fragments too weakly. A star marks what is adsorbed. Each fragment is alone in its cell on a clean face, where a film that grows is crowded and rough. Energies are electronic, with no zero-point energy unless they say so. The slab is Mo66, with its lowest 30 atoms held, in a cell of 1.11 nm² by 25 Å, with a dipole correction. Its k-mesh is 2×2 shifted for structures and 3×3 for energies, which are extrapolated from a Gaussian smearing of 0.2 eV. Each energy had a search for lower electronic states. rev-vdW-DF2's also tested for a magnet, and the other methods have spin only where it found one. Free molecules and solids were relaxed in rev-vdW-DF2 too, in cells and meshes of their own, and each method has one cutoff for them and the slab. Atoms count as bonded within 1.22 times the sum of their covalent radii plus 0.1 Å, and hollows of different stacking aren't told apart. Wavenumbers are with the slab held still, so by the reduced mass the stretch of a bond to one of its atoms is too low, by up to about half where that atom is much the lighter.", "search": "The learned potential PET-MAD relaxed 112 starts, which were made by docking it at random sites. It then tried 96 changes to the lowest. Another learned potential relaxed 144 more starts. DFT relaxed 5 of the proposed structures.", "known_errors": ["Against 9 binding energies of H, O and small molecules on Ru, Rh and Ir, derived from measurements, the mean absolute error was 0.33 eV (29% of the mean size) in rev-vdW-DF2, 0.49 (43%) in r²SCAN+rVV10, 0.33 (29%) in optB88-vdW and 0.29 (25%) in RPBE. In rev-vdW-DF2, all of them were too strong. RPBE's error is mostly that of NH₃ and two alkanes, which it binds too weakly or not at all. In rev-vdW-DF2, 7 differences between them of over 0.2 eV (0.61 on average) were 25% off, and 100% had the right sign. So rev-vdW-DF2 missed our pass mark (0.2 eV and 25%, with differences under 50% off and 85% right in sign). Trends between faces are barely tested. No measured case had a halogen, a precursor or a large ligand, or was on Mo or a compound.", "In all 26 whole reactions that were checked against tabulated enthalpies (of metal halides, carbonyls and RuO₄), all four methods put the way from the gaseous precursor to the film too far uphill, by a mean 1.6 to 1.9 eV a molecule (47% to 57% of the mean size). Their spread doesn't show this error, and how it's shared among the steps is unknown.", "A random 75 early fragments were searched again, about three times as hard and from another seed. In rev-vdW-DF2 that found a state over 0.1 eV lower (3% of a mean formation energy) in 6 of them, by at most 0.8 eV. The larger ones among them had had about 50 to 65 starts on PET-MAD, where later ones have 112."], "first_starts_that_became_something_else_on_PET-MAD": {"Mo* + CH3C(O)CHC(CH2)O*": 4, "MoH(CH3C(O)CC(CH2)O)*": 4, "Mo(CH3C(O)CC(CH2)O)* + H*": 2, "Mo(CH2C(C)O)(CH3CO)* + H*": 1, "others": 2}, "formation_energy_eV": {"reaction": "Mo(solid) + 5 CH4(g) + 2 H2O(g) → Mo(CH3C(O)CHC(CH2)O)* + 9 H2(g)", "rev-vdW-DF2": 2.52, "r²SCAN+rVV10": 2.86, "optB88-vdW": 2.55, "RPBE": 5.22, "range": "2.70 eV, 82% of their mean size (0.34 eV without RPBE)", "signs": "agree"}, "in_rev-vdW-DF2": {"bonded": "Mo to 6 Mo; C to 2 Mo (×3); C to 1 Mo; H to 1 Mo; O to 2 Mo", "bonds_to_the_slab_Å": {"Mo1–Mo(s)": [2.49, 2.63, 2.68, 2.87, 2.94, 3.0], "C2–Mo(s)": [2.35, 2.39], "C5–Mo(s)": [2.23], "C7–Mo(s)": [2.41, 2.47], "H8–Mo(s)": [2.11], "C9–Mo(s)": [2.22, 2.69], "O14–Mo(s)": [2.08, 2.2]}, "own_bonds_Å": {"Mo1–C5": 2.54, "C2–C5": 1.48, "Mo1–O6": 1.99, "C5–O6": 1.35, "C5–C7": 1.48, "C7–C9": 1.51, "C9–C10": 1.52, "C9–O14": 1.4}, "bader_charge_e": -1.64, "bader_charges_e": {"Mo1": 0.41, "C2": -0.38, "C5": 0.45, "O6": -1.06, "C7": -0.3, "C9": 0.27, "C10": 0.0, "O14": -1.06}, "work_function_eV": {"clean": 4.45, "with_it": 4.3}, "d_band_centre_of_the_bonded_atoms_when_clean_eV": -0.19, "largest_move_of_a_slab_atom_Å": 0.21, "wavenumbers_cm-1": "94 117 133 147 163 192 217 223 251 283 314 354 365 438 469 496 530 585 630 652 744 819 934 968 988 1015 1020 1077 1120 1157 1227 1251 1306 1337 1386 1412 2500 2609 2776 2916 2931 3027", "poses_and_their_eV_above_it_on_the_structures_mesh": [["Mo to 6 Mo; C to 2 Mo (×3); C to 1 Mo; H to 1 Mo; O to 2 Mo", 0.0], ["Mo to 6 Mo; C to 3 Mo; C to 1 Mo (×2); C to 2 Mo; O to 3 Mo", 0.36], ["Mo to 6 Mo; C to 3 Mo (×2); H to 1 Mo (×2); O to 1 Mo; C to 1 Mo (×2); O to 2 Mo", 0.37], ["Mo to 6 Mo; C to 1 Mo (×4); O to 2 Mo; O to 1 Mo", 0.48]], "structure_Å": "Mo1 0.00 0.00 0.76; C2 0.62 3.30 1.59; H3 1.45 2.91 2.20; H4 0.29 4.32 1.96; C5 -0.51 2.34 1.60; O6 -0.41 1.19 2.30; C7 -1.79 2.82 1.02; H8 -1.91 3.92 1.29; C9 -3.12 2.16 1.28; C10 -3.97 2.93 2.29; H11 -3.99 4.01 2.07; H12 -3.58 2.74 3.30; H13 -5.02 2.56 2.29; O14 -3.27 0.79 1.54; Mo(s) -0.92 0.20 -1.54; Mo(s) 1.14 -1.68 -1.44; Mo(s) 2.08 0.69 -0.70; Mo(s) 0.02 2.55 -0.56; Mo(s) -2.79 -0.58 0.06; Mo(s) -0.87 -2.44 0.05; Mo(s) 0.98 5.07 0.02; Mo(s) -1.90 4.57 -0.72; Mo(s) -2.91 2.12 -1.41; Mo(s) -4.83 1.38 0.11"}, "run_times": ["a search for a fragment's poses with the learned potential PET-MAD (80 atoms): 867 s on 16 vCPUs (AMD EPYC).", "relaxations with a learned potential, and not DFT (80 atoms): 20 s on one shared H100.", "rev-vdW-DF2 relaxation of a slab, 6 runs (66 to 80 atoms): 29 to 698 s each on 16 vCPUs (AMD EPYC, Intel Xeon).", "rev-vdW-DF2 single point on a slab, with a search for lower electronic states, 3 runs (66 to 80 atoms): 16 to 344 s each on 16 vCPUs (AMD EPYC).", "r²SCAN+rVV10 single point on a slab, with a search for lower electronic states, 2 runs (66 to 80 atoms): 117 to 181 s each on 16 vCPUs (AMD EPYC).", "optB88-vdW single point on a slab, with a search for lower electronic states, 2 runs (66 to 80 atoms): 36 to 58 s each on 16 vCPUs (AMD EPYC).", "RPBE single point on a slab, with a search for lower electronic states, 2 runs (66 to 80 atoms): 34 to 51 s each on 16 vCPUs (AMD EPYC).", "rev-vdW-DF2 force constants of an adsorbate by finite differences in the DFT code, 3 runs (80 atoms): 371 to 1,651 s each on 16 vCPUs (AMD EPYC, Intel Xeon)."]}